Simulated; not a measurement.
{"formula": "Zr3NiRh2Zn3", "space_group": "P-62m", "property": "plasma frequency and Fermi velocity", "method": {"name": "r²SCAN", "program": "The DFT code and BoltzTraP2 26.3.1", "known_error": "In our tests on 28 metals, its plasma frequencies missed the measured ones by 13% in the median and were mostly too high, most of all in the magnets Fe and FeSn, at 1.7 and 2.6 times the measured."}, "notes": ["BoltzTraP2 interpolated the bands from 294 irreducible k-points. The sums over the Fermi surface are at 300 K, without spin–orbit coupling. The plasma frequency is Drude's, unscreened. All electrons are taken to have one mean free path λ, which isn't calculated. Correlations that make electrons heavier are left out."], "values": {"plasma_frequency_eV": 3.49, "rms_fermi_velocity_1e5_m_per_s": 3.4, "resistivity_times_mean_free_path_1e-16_ohm_m2": 14.8, "lowest_plasma_frequency_eV": 2.8, "highest_plasma_frequency_eV": 4.57, "resistivity_times_mean_free_path_along_best_axis_1e-16_ohm_m2": 9.43, "resistivity_times_mean_free_path_along_worst_axis_1e-16_ohm_m2": 20.6}, "structure": {"cell": {"a": 7.021, "c": 3.441}, "sites": [["Zr", "3f", 0.4027, 0, 0], ["Ni", "1a", 0, 0, 0], ["Rh", "2d", "1/3", "2/3", 0.5], ["Zn", "3g", 0.7514, 0, 0.5]], "relaxed_in": "r²SCAN", "starting_structure": "a calculated one from the Open Quantum Materials Database"}, "ground_state": {"method": "r²SCAN", "program": "dft", "energy_above_hull_meV_per_atom": 30, "magnetic_order": "none"}, "notes_on_the_results": {"notes": ["The plasma frequency is 2.80 eV in the ab plane and 4.57 along c, with a root mean square of 3.49. On their own k-mesh, these sums have 0.66 states per eV and atom at the Fermi level.", "The resistivity times λ is 20.6 × 10⁻¹⁶ Ω m² in the ab plane and 9.43 along c, with a harmonic mean of 14.8."]}, "run_times": {"this_property": ["r²SCAN single point with band energies, 2 runs (9 atoms, 432 k-points): 23 s (bands at 64 k-points) and 32 s (bands at 140 k-points) on 4 vCPUs (AMD EPYC).", "r²SCAN single point with band energies, 3 runs (9 atoms, 432 k-points): from 16 s (bands at 294 k-points) to 23 s (bands at 320 k-points) on 16 vCPUs (AMD EPYC), summing to 60 s.", "BoltzTraP2, band interpolation and Boltzmann transport, 3 runs (9 atoms, 7 bands): from 4 s (64 irreducible k-points) to 5 s (294 irreducible k-points) on 4 vCPUs (AMD EPYC), summing to 13 s.", "Together these used 21 vCPU-minutes."]}}